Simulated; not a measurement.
{"formula": "KPb", "space_group": "I4_1/acd", "property": "infrared spectrum", "method": {"name": "r²SCAN, from the harmonic vibrations at Γ and the Born charges", "program": "dft", "known_error": "In our tests of r²SCAN on 200 measured infrared and Raman lines of 41 crystals, half of the frequencies were within 1.6% and nine in ten within 7%, soft ones worst, but no intensity was compared with a measurement."}, "notes": ["By symmetry, the optical modes are 5A1g + 6B1g + 6B2g + 12Eg, seen in Raman spectra alone; 6A2u + 11Eu, seen in infrared spectra alone; and 5A1u + 7A2g + 6B1u + 6B2u, seen in neither.", "The lines are at their harmonic, transverse frequencies. Stability away from Γ wasn't calculated. Intensities are areas, averaged over directions and for a mole of the formula as it's written. A relative one has the largest as 100, and is null where symmetry forbids the line. Brackets give the direction of the field that is absorbed. Only the main shares of the kinetic energy are given.", "The values leave out spin–orbit coupling."], "caution": "The crystal's structure or ground state is in some doubt; see the notes after the results.", "structure": {"origin_choice": 2, "cell": {"a": 11.614, "c": 19.024}, "sites": [["K", "16e", 0.1315, 0, 0.25], ["K", "16f", 0.1234, 0.3734, 0.125], ["Pb", "32g", 0.063, 0.1317, 0.4332]], "relaxed_in": "r²SCAN", "starting_structure": "a measured one from the Crystallography Open Database"}, "values": {"infrared_active_lines": 17, "strongest_line_cm-1": 72, "its_intensity_km_per_mol": 51.5, "total_intensity_km_per_mol": 146, "highest_polar_longitudinal_frequency_cm-1": 116, "lines": [{"frequency_cm-1": 24, "symmetry": "Eg", "relative_intensity": null, "raman_active": true, "kinetic_energy": "Pb 96%"}, {"frequency_cm-1": 24, "symmetry": "Eu (⊥ c)", "relative_intensity": 0, "raman_active": false, "kinetic_energy": "Pb 93%"}, {"frequency_cm-1": 28, "symmetry": "Eg", "relative_intensity": null, "raman_active": true, "kinetic_energy": "Pb 97%"}, {"frequency_cm-1": 30, "symmetry": "B2g", "relative_intensity": null, "raman_active": true, "kinetic_energy": "Pb 97%"}, {"frequency_cm-1": 30, "symmetry": "Eu (⊥ c)", "relative_intensity": 2, "raman_active": false, "kinetic_energy": "Pb 96%"}, {"frequency_cm-1": 31, "symmetry": "B2u", "relative_intensity": null, "raman_active": false, "kinetic_energy": "Pb 97%"}, {"frequency_cm-1": 31, "symmetry": "B1g", "relative_intensity": null, "raman_active": true, "kinetic_energy": "Pb 95%"}, {"frequency_cm-1": 32, "symmetry": "B1u", "relative_intensity": null, "raman_active": false, "kinetic_energy": "Pb 99%"}, {"frequency_cm-1": 32, "symmetry": "Eg", "relative_intensity": null, "raman_active": true, "kinetic_energy": "Pb 94%"}, {"frequency_cm-1": 33, "symmetry": "A1g", "relative_intensity": null, "raman_active": true, "kinetic_energy": "Pb 96%"}, {"frequency_cm-1": 33, "symmetry": "Eu (⊥ c)", "relative_intensity": 0, "raman_active": false, "kinetic_energy": "Pb 96%"}, {"frequency_cm-1": 33, "symmetry": "Eg", "relative_intensity": null, "raman_active": true, "kinetic_energy": "Pb 96%"}, {"frequency_cm-1": 34, "symmetry": "A2g", "relative_intensity": null, "raman_active": false, "kinetic_energy": "Pb 99%"}, {"frequency_cm-1": 35, "symmetry": "A1u", "relative_intensity": null, "raman_active": false, "kinetic_energy": "Pb 99%"}, {"frequency_cm-1": 58, "symmetry": "Eu (⊥ c)", "relative_intensity": 9, "raman_active": false, "kinetic_energy": "K 94%"}, {"frequency_cm-1": 60, "symmetry": "B2g", "relative_intensity": null, "raman_active": true, "kinetic_energy": "K 73%, Pb 27%"}, {"frequency_cm-1": 61, "symmetry": "Eg", "relative_intensity": null, "raman_active": true, "kinetic_energy": "K 94%"}, {"frequency_cm-1": 62, "symmetry": "A2u (∥ c)", "relative_intensity": 10, "raman_active": false, "kinetic_energy": "K 79%, Pb 21%"}, {"frequency_cm-1": 64, "symmetry": "B1g", "relative_intensity": null, "raman_active": true, "kinetic_energy": "Pb 76%, K 24%"}, {"frequency_cm-1": 64, "symmetry": "A2g", "relative_intensity": null, "raman_active": false, "kinetic_energy": "K 98%"}, {"frequency_cm-1": 64, "symmetry": "B1u", "relative_intensity": null, "raman_active": false, "kinetic_energy": "K 94%"}, {"frequency_cm-1": 64, "symmetry": "Eg", "relative_intensity": null, "raman_active": true, "kinetic_energy": "K 94%"}, {"frequency_cm-1": 66, "symmetry": "A2u (∥ c)", "relative_intensity": 3, "raman_active": false, "kinetic_energy": "Pb 70%, K 30%"}, {"frequency_cm-1": 67, "symmetry": "B2u", "relative_intensity": null, "raman_active": false, "kinetic_energy": "K 57%, Pb 43%"}, {"frequency_cm-1": 68, "symmetry": "A1u", "relative_intensity": null, "raman_active": false, "kinetic_energy": "Pb 87%"}, {"frequency_cm-1": 70, "symmetry": "A2g", "relative_intensity": null, "raman_active": false, "kinetic_energy": "Pb 79%, K 21%"}, {"frequency_cm-1": 71, "symmetry": "B1u", "relative_intensity": null, "raman_active": false, "kinetic_energy": "Pb 69%, K 31%"}, {"frequency_cm-1": 72, "symmetry": "Eu (⊥ c)", "relative_intensity": 100, "raman_active": false, "kinetic_energy": "K 86%"}, {"frequency_cm-1": 74, "symmetry": "B1g", "relative_intensity": null, "raman_active": true, "kinetic_energy": "K 81%, Pb 19%"}, {"frequency_cm-1": 74, "symmetry": "A1g", "relative_intensity": null, "raman_active": true, "kinetic_energy": "Pb 79%, K 21%"}, {"frequency_cm-1": 76, "symmetry": "A1g", "relative_intensity": null, "raman_active": true, "kinetic_energy": "K 79%, Pb 21%"}, {"frequency_cm-1": 76, "symmetry": "B2g", "relative_intensity": null, "raman_active": true, "kinetic_energy": "Pb 73%, K 27%"}, {"frequency_cm-1": 77, "symmetry": "Eg", "relative_intensity": null, "raman_active": true, "kinetic_energy": "K 93%"}, {"frequency_cm-1": 79, "symmetry": "A2g", "relative_intensity": null, "raman_active": false, "kinetic_energy": "K 93%"}, {"frequency_cm-1": 81, "symmetry": "Eu (⊥ c)", "relative_intensity": 4, "raman_active": false, "kinetic_energy": "Pb 59%, K 41%"}, {"frequency_cm-1": 82, "symmetry": "Eg", "relative_intensity": null, "raman_active": true, "kinetic_energy": "Pb 69%, K 31%"}, {"frequency_cm-1": 83, "symmetry": "A1u", "relative_intensity": null, "raman_active": false, "kinetic_energy": "K 91%"}, {"frequency_cm-1": 84, "symmetry": "B2u", "relative_intensity": null, "raman_active": false, "kinetic_energy": "K 65%, Pb 35%"}, {"frequency_cm-1": 84, "symmetry": "A2u (∥ c)", "relative_intensity": 59, "raman_active": false, "kinetic_energy": "Pb 52%, K 48%"}, {"frequency_cm-1": 84, "symmetry": "Eu (⊥ c)", "relative_intensity": 0, "raman_active": false, "kinetic_energy": "K 93%"}, {"frequency_cm-1": 89, "symmetry": "Eg", "relative_intensity": null, "raman_active": true, "kinetic_energy": "Pb 79%, K 21%"}, {"frequency_cm-1": 89, "symmetry": "B2g", "relative_intensity": null, "raman_active": true, "kinetic_energy": "Pb 56%, K 44%"}, {"frequency_cm-1": 90, "symmetry": "Eu (⊥ c)", "relative_intensity": 32, "raman_active": false, "kinetic_energy": "Pb 87%"}, {"frequency_cm-1": 90, "symmetry": "B1g", "relative_intensity": null, "raman_active": true, "kinetic_energy": "K 72%, Pb 28%"}, {"frequency_cm-1": 91, "symmetry": "B2u", "relative_intensity": null, "raman_active": false, "kinetic_energy": "K 74%, Pb 26%"}, {"frequency_cm-1": 94, "symmetry": "A1u", "relative_intensity": null, "raman_active": false, "kinetic_energy": "Pb 83%, K 17%"}, {"frequency_cm-1": 95, "symmetry": "B2g", "relative_intensity": null, "raman_active": true, "kinetic_energy": "K 64%, Pb 36%"}, {"frequency_cm-1": 96, "symmetry": "Eg", "relative_intensity": null, "raman_active": true, "kinetic_energy": "K 89%"}, {"frequency_cm-1": 96, "symmetry": "Eu (⊥ c)", "relative_intensity": 10, "raman_active": false, "kinetic_energy": "K 71%, Pb 29%"}, {"frequency_cm-1": 97, "symmetry": "A2u (∥ c)", "relative_intensity": 17, "raman_active": false, "kinetic_energy": "K 72%, Pb 28%"}, {"frequency_cm-1": 98, "symmetry": "B1g", "relative_intensity": null, "raman_active": true, "kinetic_energy": "Pb 62%, K 38%"}, {"frequency_cm-1": 98, "symmetry": "B1u", "relative_intensity": null, "raman_active": false, "kinetic_energy": "K 75%, Pb 25%"}, {"frequency_cm-1": 101, "symmetry": "A2u (∥ c)", "relative_intensity": 3, "raman_active": false, "kinetic_energy": "K 92%"}, {"frequency_cm-1": 102, "symmetry": "A2g", "relative_intensity": null, "raman_active": false, "kinetic_energy": "K 84%, Pb 16%"}, {"frequency_cm-1": 102, "symmetry": "Eu (⊥ c)", "relative_intensity": 2, "raman_active": false, "kinetic_energy": "K 97%"}, {"frequency_cm-1": 105, "symmetry": "A1u", "relative_intensity": null, "raman_active": false, "kinetic_energy": "K 78%, Pb 22%"}, {"frequency_cm-1": 106, "symmetry": "A1g", "relative_intensity": null, "raman_active": true, "kinetic_energy": "K 91%"}, {"frequency_cm-1": 107, "symmetry": "Eg", "relative_intensity": null, "raman_active": true, "kinetic_energy": "K 86%"}, {"frequency_cm-1": 107, "symmetry": "A2u (∥ c)", "relative_intensity": 0, "raman_active": false, "kinetic_energy": "K 63%, Pb 37%"}, {"frequency_cm-1": 110, "symmetry": "B1g", "relative_intensity": null, "raman_active": true, "kinetic_energy": "K 81%, Pb 19%"}, {"frequency_cm-1": 112, "symmetry": "A2g", "relative_intensity": null, "raman_active": false, "kinetic_energy": "K 77%, Pb 23%"}, {"frequency_cm-1": 112, "symmetry": "B1u", "relative_intensity": null, "raman_active": false, "kinetic_energy": "K 77%, Pb 23%"}, {"frequency_cm-1": 112, "symmetry": "B2u", "relative_intensity": null, "raman_active": false, "kinetic_energy": "K 99%"}, {"frequency_cm-1": 113, "symmetry": "Eu (⊥ c)", "relative_intensity": 30, "raman_active": false, "kinetic_energy": "K 75%, Pb 25%"}, {"frequency_cm-1": 115, "symmetry": "Eg", "relative_intensity": null, "raman_active": true, "kinetic_energy": "K 75%, Pb 25%"}, {"frequency_cm-1": 116, "symmetry": "B2g", "relative_intensity": null, "raman_active": true, "kinetic_energy": "K 89%"}, {"frequency_cm-1": 129, "symmetry": "A1g", "relative_intensity": null, "raman_active": true, "kinetic_energy": "Pb 95%"}, {"frequency_cm-1": 130, "symmetry": "B2u", "relative_intensity": null, "raman_active": false, "kinetic_energy": "Pb 98%"}, {"frequency_cm-1": 133, "symmetry": "B1u", "relative_intensity": null, "raman_active": false, "kinetic_energy": "Pb 78%, K 22%"}, {"frequency_cm-1": 134, "symmetry": "A2g", "relative_intensity": null, "raman_active": false, "kinetic_energy": "Pb 75%, K 25%"}]}, "ground_state": {"method": "r²SCAN", "program": "dft", "energy_above_hull_meV_per_atom": 0, "magnetic_order": "none"}, "notes_on_the_results": {"notes": ["The Born charges, as means over directions and each element's atoms, are 1.17 for K and −1.17 for Pb. A line's dipole needn't follow from the mean Born charges, since their principal values run from 0.71 to 1.62 for K and from −2.60 to −0.20 for Pb.", "The remaining notes are on the crystal's structure and ground state.", "Spin–orbit coupling narrows the gap in r²SCAN little, if at all. In our tests on such compounds of Pb, Bi or Po, that gap was typically 20 to 30% narrower than HSE06's, which may itself be too wide."]}, "run_times": {"this_property": ["r²SCAN DFPT Γ-point phonons, permittivity and Born charges with their ground state (32 atoms, 16 k-points, further k-points of its own for the field's response): 6.3 min on 16 vCPUs (Intel Xeon)."]}}